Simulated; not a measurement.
{"reaction": "[Ag(H₂O)₄]⁺ + C₃H₃N₂⁻ ⇌ [Ag(C₃H₄N₂)(OH)] + 3 H₂O", "what": "Binding of C₃H₃N₂⁻, to give Ag(I) with 1 × pyrazole, at a net charge of 0", "ligand": {"name": "pyrazole", "as_a_neutral_molecule": "C₃H₄N₂", "SMILES_without_its_movable_protons,_and_with_its_donors_numbered": "c1cc[n-:1][n:2]1"}, "about": "An equilibrium in water at 25 °C and infinite dilution, of the sort that decides what wet etches, cleans and polishes dissolve and keep in solution. A complex here has one central atom, and is given in its lowest form found, with whatever number of bound waters that has. Ions and ligands are crossed to fill series, so many of these species would really precipitate, polymerise or react further, or form too slowly to be seen, and none of that is considered.", "series": ["Binding of C₃H₃N₂⁻, to give M(I) with 1 × pyrazole, at a net charge of 0", "Binding of L, with a charge of −1, to give Ag(I) with 1 × L, at a net charge of 0", "Binding of C₃H₃N₂⁻, to give Ag(I) with n × pyrazole, at a net charge of +1 − n"], "method": {"solvent": "There are two models of the water, both inside a continuum. The fuller one gives each solute 12 explicit outer waters, beyond any that are bound to its centre. The other has no outer waters. The continuum has no hydrogen bonds, and hydrates small or highly charged ions too weakly, so without outer waters a reaction that neutralises charge is often too favourable by many powers of ten.", "structures": "The learned potential OrbMol-v2, with a cheap continuum and corrections from DFT, searched the number of bound waters, the donors, the protons' places, the shape and the conformation. The lowest forms were then relaxed in B3LYP-D4 by PySCF, in C-PCM water with SMD's radii, with def2-SVP on H to F, def2-TZVP on heavier atoms (less the main groups' f functions), and diffuse functions on N, chalcogens and halogens. They were ranked by their free energy in ωB97M-V, the main method, less 8 kJ/mol for each bound water, which is our estimate of its gain from outer waters. The lowest was given outer waters, as were any close second and any likely form with one or two more bound waters, which may last only among outer ones. The lowest of those was then taken, by that method and the potential's vibrations, or by DFT's own where those were in doubt. It's used in every method. The model with no outer waters uses the form from which that cluster was begun, which needn't be its own lowest. Except under its clusters, a species is described below as it is with no outer waters.", "outer_waters": "The learned potential searched about 250 arrangements of the outer waters on that form, and B3LYP-D4 relaxed the whole of the likeliest cluster in which the solute keeps its protons and ligands. Its vibrations are from one-sided differences of DFT's forces, less the potential's estimate of their anharmonic error. A solute X has the chemical potential of X(H₂O)₁₂, less that of (H₂O)₁₂ at a twelfth of the liquid's concentration. One minimum so stands for the liquid's many arrangements. Bound waters may come off as it relaxes, which leaves more than 12 outer ones, and those further ones are subtracted at water's own chemical potential. The solute's conformation isn't searched again among the waters, so it may keep an inner hydrogen bond that they would really open. A free ligand, or an ion with only water's ligands, usually has the mean of two or three independent searches. Any CCSD(T) value with outer waters is ωB97M-V's, plus what CCSD(T) changes in the reaction without them, in which each proton is for this counted as H₃O⁺ less H₂O. There is none if a species has another form among the waters.", "free_energies": "All methods share the terms for nuclear motion: a rigid rotor with B3LYP-D4's unscaled harmonic vibrations, from differences of its forces, with Grimme's free-rotor entropy for modes under about 100 cm⁻¹. Small imaginary wavenumbers, which waters' nearly free turns often give, count as real. The terms include the spin's multiplicity and the symmetry number, which for a complex and its clusters is that of its donors on the nearest ideal polyhedron, halved if it's chiral and its ligand isn't. A linear complex has the whole molecule's, if that is larger. Other forms, conformers and orbital degeneracy aren't counted. Solutes are at 1 mol/L, and water is the pure liquid.", "energies": "Final energies are single points by PySCF, in the def2-TZVPD basis with density fitting, in SMD's continuum of water at 25 °C, with SMD18's radii for Br and I and at least 2 Å for each metal. Elements past Kr have def2's scalar-relativistic core potentials, and there is no other relativity, no spin–orbit coupling and no counterpoise correction. The second continuum is C-PCM, with 1.2 times the van der Waals radii (1.32 Å for H, and at least 2.4 Å for metals) and no surface tensions. The values in a vacuum are on the same structures. There most ions with two or more negative charges don't bind their last electrons, which only the basis holds in. CCSD(T) is a composite estimate of its basis limit in a vacuum, with ωB97M-V's solvation energy added: Hartree–Fock in quadruple zeta, MP2's correlation extrapolated from triple and quadruple zeta (both by PySCF), and Psi4's DLPNO-CCSD(T) less its local MP2 in triple zeta, with its normal cut-offs, but for a tight one on pairs and looser ones on triples. The bases are jun-cc-pV(n+d)Z for H, B to F and Al to Cl, cc-pwCVnZ for the d block, and aug-cc-pwCVnZ less its highest diffuse shell for the heavier p block, with core potentials from Cu on. The d block's outer cores and the heavier p block's d shells are correlated, and other cores are frozen. On 14 small reactions of ours, the local approximation was 0.014 eV (0.6% of their mean size) from canonical CCSD(T) on average, and at most 0.04 eV (3%), and bound every complex a little too weakly.", "water": "With outer waters, a water molecule's chemical potential is the step from (H₂O)₁₂ to (H₂O)₁₃, by the means of about 16 searches of each. Without them, it's that of one molecule in the continuum, at 55.34 mol/L.", "properties": "Charges, spins and Wiberg's bond orders are of ωB97M-V's orbitals in SMD, in intrinsic atomic orbitals that are built on the free atoms' Hartree–Fock orbitals. The frontier levels are that calculation's too, where the lowest empty one is often a diffuse state, and the dipole is about the centre of mass.", "tests": "Of 464 species that were searched again with twice the starts, 13 came out over 14 kJ/mol lower with outer waters, which is 2.5 powers of ten in a constant, and 13 as much higher. The largest fall was 25 kJ/mol. Of 925 searches of outer waters on ions that had several, 1 ended over 25 kJ/mol above their middle one, or the lower of two. Such a stray is left out, but wouldn't be noticed in a complex with a ligand, which nearly always has only one. In 189 reactions with no outer waters, ωB97M-V/def2-QZVPPD was 2.9 kJ/mol from the main method on average (4.2% of their free energies' mean size). In 189 reactions with no outer waters, ωB97M-V by Psi4 was 0.9 kJ/mol from the main method on average (1.3% of their free energies' mean size).", "runs": "The runs below include those on rival forms, whose warnings needn't apply to the forms that are used."}, "doubts": ["Some of these results are doubtful; see the notes after them."], "results": [{"model": "with 12 outer waters", "equation": "[Ag(H₂O)₄]⁺ + C₃H₃N₂⁻ ⇌ [Ag(C₃H₄N₂)(OH)] + 3 H₂O", "known_error": "Against 553 binding constants that were measured, or follow from measured constants, ωB97M-V's values with 12 outer waters were 2.5 powers of ten off on average (50% of their mean size), with a mean error of +1.8. The other methods' average misses were: PBE0-D3(BJ) 3.3, r²SCAN-D4 2.9, CCSD(T) 2.5 (on 131). Between like-charged cases that differ only in the ion or the ligand, the 2741 changes were off by 67% of their measured mean size, and 92% of the 1754 of a power of ten or more had the right sign. Within one oxidation state, the 2708 changes were off by 67% of their measured mean size, and 92% of the 1736 of a power of ten or more had the right sign. The check of ωB97M-V, whose marks were 2 powers of ten, 50% and 85%, was missed. For the 270 with a ligand that we class, like this one, as binding by one donor, the mean error was +0.3, with a standard deviation of 1.9. For the 47 with this case's charges, the mean error was +0.0, with a standard deviation of 2.1. For the 23 with this ion, the mean error was +0.3, with a standard deviation of 2.7. Too few have this ligand to give an error for those.", "scatter": "Independent searches of one solute's outer waters scatter by about 6 kJ/mol, which here is a standard deviation of about 1.4 in the value.", "log₁₀ K of binding": {"ωB97M-V": 6.0, "PBE0-D3(BJ)": 8.7, "r²SCAN-D4": 8.2}, "agreement": "The 3 methods agree in sign, and span 2.7, or 45% of ωB97M-V's value. They share the structures and the model of the water, whose errors aren't in that spread."}, {"model": "with no outer waters", "equation": "[Ag(H₂O)₅]⁺ + C₃H₃N₂⁻ ⇌ [Ag(C₃H₄N₂)(OH)] + 4 H₂O", "known_error": "Against 553 binding constants that were measured, or follow from measured constants, ωB97M-V's values with no outer waters were 9.3 powers of ten off on average (185% of their mean size), with a mean error of +9.3. The other methods' average misses were: PBE0-D3(BJ) 10.0, r²SCAN-D4 10.1, LC-ωPBE-D3(BJ) 10.4, CCSD(T) 9.1 (on 188). Between like-charged cases that differ only in the ion or the ligand, the 2741 changes were off by 121% of their measured mean size, and 93% of the 1754 of a power of ten or more had the right sign. Within one oxidation state, the 2708 changes were off by 120% of their measured mean size, and 93% of the 1736 of a power of ten or more had the right sign. The check of ωB97M-V, whose marks were 2 powers of ten, 50% and 85%, was missed. For the 270 with a ligand that we class, like this one, as binding by one donor, the mean error was +6.9, with a standard deviation of 5.1. For the 47 with this case's charges, the mean error was +7.4, with a standard deviation of 4.2. For the 23 with this ion, the mean error was +4.9, with a standard deviation of 3.1. Too few have this ligand to give an error for those.", "log₁₀ K of binding": {"ωB97M-V": 14.0, "PBE0-D3(BJ)": 17.2, "r²SCAN-D4": 16.9, "LC-ωPBE-D3(BJ)": 18.2, "CCSD(T)": 17.3}, "agreement": "The 5 methods agree in sign, and span 4.2, or 30% of ωB97M-V's value. They share the structures and the model of the water, whose errors aren't in that spread.", "in_another_continuum": {"ωB97M-V in C-PCM": 12.0}}], "free_energy's_parts_kJ_per_mol": {"ωB97M-V energy in a vacuum": -383.7, "ωB97M-V SMD solvation": 339.9, "B3LYP-D4 nuclear motion, with spin and symmetry": -36.2, "total with no outer waters": -80.0, "ωB97M-V change to the model with outer waters": 45.8, "total with 12 outer waters": -34.2}, "species": [{"species": "[Ag(H₂O)₅]⁺", "spin": "singlet", "coordination_number": 5, "shape": "trigonal bipyramidal", "bonds_to_the_centre": [{"donor": "H₂O", "B3LYP-D4_lengths_Å": [2.478, 2.481, 2.489, 2.504, 2.505], "ωB97M-V_bond_orders": [0.09, 0.09, 0.09, 0.09, 0.09]}], "ωB97M-V_charges_e": {"Ag": 0.76, "H₂O, on average": 0.05}, "most_positive_proton": {"on": "O", "ωB97M-V_charge_e": 0.422, "B3LYP-D4_bond_length_Å": 0.97}, "ωB97M-V_levels_eV": {"highest filled": -9.679, "lowest empty": 0.232}, "ωB97M-V_dipole_D": 1.98, "ωB97M-V_SMD_solvation_energy_kJ_per_mol": -294.4, "CCSD_T1_diagnostic": 0.0101, "B3LYP-D4_zero_point_energy_kJ_per_mol": 302.8, "B3LYP-D4_symmetric_stretch_of_the_bonds_to_the_centre_cm⁻¹": 212, "symmetry_number": 6, "searched": {"relaxations by the learned potential": 264, "constitutions ranked by DFT": 9, "forms that DFT began to relax": 9}, "other_forms": [{"form": "[Ag(H₂O)₄]⁺", "spin": "singlet", "shape": "tetrahedral", "donors": {"H₂O": 4}, "free_energy_above_it_with_no_outer_waters_kJ_per_mol": {"ωB97M-V": -2.3, "PBE0-D3(BJ)": -3.1, "r²SCAN-D4": 1.9, "LC-ωPBE-D3(BJ)": -5.5}}, {"form": "[Ag(H₂O)₃]⁺", "spin": "singlet", "shape": "trigonal planar", "donors": {"H₂O": 3}, "free_energy_above_it_with_no_outer_waters_kJ_per_mol": {"ωB97M-V": -5.5, "PBE0-D3(BJ)": -7.2, "r²SCAN-D4": 1.0, "LC-ωPBE-D3(BJ)": -11.2}}, {"form": "[Ag(H₂O)₂]⁺", "spin": "singlet", "shape": "linear", "donors": {"H₂O": 2}, "free_energy_above_it_with_no_outer_waters_kJ_per_mol": {"ωB97M-V": -3.4, "PBE0-D3(BJ)": -7.4, "r²SCAN-D4": 3.2, "LC-ωPBE-D3(BJ)": -12.3}}], "forms_compared_with_outer_waters": {"about": "Each is from its own search, and as DFT left it. Their free energies are by ωB97M-V and the learned potential's vibrations, and are unsure by about 10 kJ/mol. ", "forms": [{"form": "[Ag(H₂O)₄]⁺", "spin": "singlet", "shape": "tetrahedral", "donors": {"H₂O": 4}, "free_energy_kJ_per_mol": 0}, {"form": "[Ag(H₂O)₃]⁺", "spin": "singlet", "shape": "T-shaped", "donors": {"H₂O": 3}, "free_energy_kJ_per_mol": 24}]}, "its_clusters_with_outer_waters": [{"its_form_in_this_cluster": {"form": "[Ag(H₂O)₄]⁺", "spin": "singlet", "shape": "tetrahedral", "donors": {"H₂O": 4}}, "hydrogen_bonds_given_to_the_outer_waters": 8, "hydrogen_bonds_taken_from_them": 4, "ωB97M-V_charge_on_them_e": 0.33, "B3LYP-D4_bonds_to_the_centre_Å": {"H₂O": [2.318, 2.388, 2.488, 2.581]}, "ωB97M-V_chemical_potential_less_that_with_no_outer_waters_kJ_per_mol": -4.4}, {"hydrogen_bonds_given_to_the_outer_waters": 10, "hydrogen_bonds_taken_from_them": 5, "ωB97M-V_charge_on_them_e": 0.33, "B3LYP-D4_bonds_to_the_centre_Å": {"H₂O": [2.447, 2.479, 2.513, 2.534, 2.548]}, "ωB97M-V_chemical_potential_less_that_with_no_outer_waters_kJ_per_mol": -2.5}]}, {"species": "C₃H₃N₂⁻", "spin": "singlet", "ωB97M-V_most_negative_donor's_charge_e": -0.42, "ωB97M-V_levels_eV": {"highest filled": -8.296, "lowest empty": 1.529}, "ωB97M-V_dipole_D": 5.04, "ωB97M-V_SMD_solvation_energy_kJ_per_mol": -266.8, "CCSD_T1_diagnostic": 0.0121, "B3LYP-D4_zero_point_energy_kJ_per_mol": 150.2, "symmetry_number": 2, "searched": {"relaxations by the learned potential": 132, "constitutions ranked by DFT": 1, "forms that DFT began to relax": 1}, "its_clusters_with_outer_waters": [{"hydrogen_bonds_given_to_the_outer_waters": 0, "hydrogen_bonds_taken_from_them": 4, "ωB97M-V_charge_on_them_e": -0.35, "ωB97M-V_chemical_potential_less_that_with_no_outer_waters_kJ_per_mol": -16.6}, {"hydrogen_bonds_given_to_the_outer_waters": 0, "hydrogen_bonds_taken_from_them": 4, "ωB97M-V_charge_on_them_e": -0.35, "ωB97M-V_chemical_potential_less_that_with_no_outer_waters_kJ_per_mol": -19.3}, {"hydrogen_bonds_given_to_the_outer_waters": 0, "hydrogen_bonds_taken_from_them": 4, "ωB97M-V_charge_on_them_e": -0.35, "ωB97M-V_chemical_potential_less_that_with_no_outer_waters_kJ_per_mol": -20.1}]}, {"species": "[Ag(C₃H₄N₂)(OH)]", "spin": "singlet", "coordination_number": 2, "shape": "linear", "opposite_each_other": ["OH and ring N of C₃H₄N₂"], "bonds_to_the_centre": [{"donor": "ring N of C₃H₄N₂", "B3LYP-D4_lengths_Å": [2.099], "ωB97M-V_bond_orders": [0.28]}, {"donor": "OH", "B3LYP-D4_lengths_Å": [2.067], "ωB97M-V_bond_orders": [0.32]}], "ωB97M-V_charges_e": {"Ag": 0.65, "C₃H₄N₂": 0.16, "OH": -0.8}, "the_ligands'_movable_protons_are_on": {"ring N": 1}, "most_positive_proton": {"on": "N", "ωB97M-V_charge_e": 0.377, "B3LYP-D4_bond_length_Å": 1.018}, "ωB97M-V_levels_eV": {"highest filled": -9.378, "lowest empty": 0.803}, "ωB97M-V_dipole_D": 12.13, "ωB97M-V_SMD_solvation_energy_kJ_per_mol": -98.1, "CCSD_T1_diagnostic": 0.0156, "B3LYP-D4_zero_point_energy_kJ_per_mol": 222.2, "symmetry_number": 1, "searched": {"relaxations by the learned potential": 352, "constitutions ranked by DFT": 21, "forms that DFT began to relax": 14}, "other_forms": [{"form": "[Ag(C₃H₃N₂)(H₂O)]", "spin": "singlet", "shape": "linear", "donors": {"ring N of C₃H₃N₂": 1, "H₂O": 1}, "free_energy_above_it_with_no_outer_waters_kJ_per_mol": {"ωB97M-V": 5.9, "PBE0-D3(BJ)": 10.3, "r²SCAN-D4": 14.3, "LC-ωPBE-D3(BJ)": 13.4}}], "B3LYP-D4_harmonic_wavenumbers_cm⁻¹": "61 78 92 143 189 221 449 572 626 674 684 777 889 920 934 959 1052 1070 1140 1199 1290 1395 1442 1514 1565 3260 3269 3282 3602 3799", "B3LYP-D4_atoms_Å": "Ag 0.000 0.000 0.000; C 2.103 -3.527 1.110; C 1.015 -3.716 1.952; C 0.179 -2.610 1.718; N 0.722 -1.803 0.796; N 1.888 -2.376 0.440; H 3.002 -4.115 0.938; H 0.848 -4.541 2.640; H -0.781 -2.358 2.166; O -0.775 1.733 -0.818; H 2.486 -1.938 -0.259; H -0.333 2.482 -0.390", "forms_compared_with_outer_waters": {"about": "Each is from its own search, and as DFT left it. Their free energies are by ωB97M-V and the learned potential's vibrations, and are unsure by about 10 kJ/mol. ", "forms": [{"form": "[Ag(C₃H₄N₂)(OH)]", "spin": "singlet", "shape": "linear", "donors": {"ring N of C₃H₄N₂": 1, "OH": 1}, "the_ligands'_movable_protons_are_on": {"ring N": 1}, "free_energy_kJ_per_mol": 0}, {"form": "[Ag(C₃H₃N₂)(H₂O)]", "spin": "singlet", "shape": "linear", "donors": {"ring N of C₃H₃N₂": 1, "H₂O": 1}, "free_energy_kJ_per_mol": 22}]}, "its_clusters_with_outer_waters": [{"hydrogen_bonds_given_to_the_outer_waters": 1, "hydrogen_bonds_taken_from_them": 2, "ωB97M-V_charge_on_them_e": -0.14, "B3LYP-D4_bonds_to_the_centre_Å": {"ring N of C₃H₄N₂": [2.096], "OH": [2.086]}, "ωB97M-V_chemical_potential_less_that_with_no_outer_waters_kJ_per_mol": -12.5}], "the_first_cluster's_B3LYP-D4_atoms_Å": "Ag 0.000 0.000 0.000; C 1.021 -3.603 -1.954; C 0.640 -4.205 -0.758; C 0.255 -3.139 0.072; N 0.395 -1.976 -0.579; N 0.862 -2.274 -1.804; H 1.389 -4.021 -2.890; H 0.641 -5.266 -0.522; H -0.113 -3.154 1.097; O -0.378 1.992 0.488; H 1.016 -1.501 -2.488; H -0.672 2.068 1.408; O 1.559 3.557 -0.396; H 0.846 2.966 -0.008; H 1.726 3.186 -1.292; O -3.006 -1.569 -1.869; H -3.374 -0.909 -1.225; H -3.780 -1.955 -2.304; O -2.231 2.406 -1.318; H -1.528 2.316 -0.601; H -2.124 3.307 -1.696; O 0.213 5.859 -0.743; H 0.762 5.034 -0.615; H 0.812 6.504 -1.147; O 1.902 2.487 -2.967; H 1.217 2.961 -3.516; H 2.754 2.709 -3.371; O 0.941 -0.092 -3.484; H 1.395 0.754 -3.269; H -0.019 0.126 -3.386; O -0.024 3.722 -4.397; H -0.575 3.043 -4.853; H -0.631 4.159 -3.756; O -1.639 4.881 -2.451; H -0.996 5.325 -1.835; H -2.302 5.552 -2.676; O -2.801 0.093 2.342; H -1.980 -0.423 2.290; H -3.378 -0.427 2.922; O -3.874 0.421 -0.221; H -3.497 0.315 0.681; H -3.410 1.198 -0.602; O -1.537 1.715 -5.591; H -2.403 2.023 -5.900; H -1.722 1.207 -4.762; O -1.715 0.494 -3.180; H -2.187 -0.298 -2.831; H -1.877 1.207 -2.508"}], "notes_on_the_results": {"doubts": ["[Ag(H₂O)₅]⁺: It has an imaginary wavenumber of 127i cm⁻¹, which was counted as real, so it may not be a minimum."]}, "run_times": ["a search by a learned potential (OrbMol-v2, with a cheap continuum), with single points by B3LYP-D4 in C-PCM water in PySCF, 3 runs (3 to 13 atoms): 18 to 96 s each on 8 vCPUs (AMD EPYC).", "relaxation of the likeliest forms by B3LYP-D4 in C-PCM water, in PySCF, 3 runs (3 to 13 atoms): 17 to 245 s each on 4 vCPUs (AMD EPYC).", "a search by a learned potential (OrbMol-v2, with a cheap continuum), with single points and forces by B3LYP-D4 in C-PCM water in PySCF, 3 runs (15 to 18 atoms): 85 to 282 s each on 8 vCPUs (AMD EPYC, Intel Xeon).", "relaxation of the likeliest forms by B3LYP-D4 in C-PCM water, in PySCF, 4 runs (15 to 18 atoms): 109 to 416 s each on 8 vCPUs (AMD EPYC).", "vibrations by B3LYP-D4 in C-PCM water, in PySCF, 7 runs (3 to 13 atoms): 5 to 359 s each on 4 vCPUs (AMD EPYC, Intel Xeon).", "def2-TZVPD single points in PySCF, in four functionals in SMD water, and in ωB97M-V also in C-PCM and a vacuum, 10 runs (3 to 16 atoms): 11 to 251 s each on 4 vCPUs (AMD EPYC, Intel Xeon).", "vibrations by B3LYP-D4 in C-PCM water, in PySCF (16 atoms): 132 s on 16 vCPUs (AMD EPYC).", "a search of outer waters by a learned potential (OrbMol-v2, with a cheap continuum), 10 runs (44 to 54 atoms): 581 to 1,323 s each on 32 vCPUs (AMD EPYC, Intel Xeon).", "relaxation with outer waters by B3LYP-D4 in C-PCM water, in PySCF, 10 runs (44 to 54 atoms): 412 to 911 s each on 16 vCPUs (AMD EPYC).", "def2-TZVPD single points in PySCF, in three functionals in SMD water, 10 runs (44 to 54 atoms): 518 to 1,078 s each on 16 vCPUs (AMD EPYC, Intel Xeon).", "vibrations with outer waters by B3LYP-D4 in C-PCM water, in PySCF, 9 runs (44 to 52 atoms): 1,000 to 1,834 s each on 32 vCPUs (AMD EPYC, Intel Xeon).", "a search for forms with more bound waters by a learned potential (OrbMol-v2, with a cheap continuum), with single points by B3LYP-D4 in C-PCM water in PySCF (18 atoms): 86 s on 8 vCPUs (AMD EPYC)."]}